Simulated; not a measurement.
{"formula": "CrTa3Se6", "space_group": "P6_322", "property": "orbital make-up of the electronic states", "method": {"name": "r²SCAN, with Löwdin's projections of the states", "program": "our DFT code", "known_error": "In our tests on 61 crystals, our DFT code and VASP agreed within 0.05 eV on a centre and 1 point on a share nine times in ten, but another choice of orbitals often changes a share by 10 to 60% of itself, and typically moves a centre by 0.1 eV, or by 0.3 for an early metal's d and 0.7 for a metal's p."}, "notes": ["Our DFT code projects the states on free atoms' orbitals, made orthogonal by Löwdin's method, and our own script averages over energy, so counts and shares are approximate.", "A shell's centre is the mean energy of the middle 80% of its filled states, over all its element's atoms, and its marks are the means around their 10% and 90% points. Its count includes its share of the bonds, so a formally empty shell has one too.", "Energies are from the Fermi level, and states are counted down to −17 eV. A shell may have gaps between its marks, so its centre is a mean and needn't be a level. Weight in a distant band can pull a mark far out, and the centre too.", "Densities of states are of both spins, and are converged to about 5%, except beside narrow peaks and in dips. Those at the Fermi level are averaged over about 0.1 eV, so beside a steep edge they take in its tail.", "The rest of the states lies in shells that aren't named, such as most elements' outer s, or in no orbital, as between the atoms. Most metals' empty p shells aren't projected on, so their neighbours' counts and shares take in part of that weight.", "These states are calculated without spin–orbit coupling, which would split Se 4p and Ta 5d.", "The remaining notes are on the crystal's structure and ground state.", "Without a U, r²SCAN can turn an insulating sulfide or selenide with moments into a metal, as r²SCAN did GaV₄S₈ in our tests, though most such metals had no gap in HSE06 either.", "r²SCAN can give a metal moments that are too large, or that the real one lacks, and can choose the wrong order."], "values": {"filled_shells": {"Cr 3d": {"electrons_per_atom": 4.8, "centre_eV": -2.77, "lower_mark_eV": -5.5, "upper_mark_eV": -1.0}, "Ta 5d": {"electrons_per_atom": 4.0, "centre_eV": -3.16, "lower_mark_eV": null, "upper_mark_eV": -0.6}, "Se 4p": {"electrons_per_atom": 4.4, "centre_eV": -4.2, "lower_mark_eV": -6.3, "upper_mark_eV": -2.2}}, "states_at_the_fermi_level_per_eV_per_atom": 0.29, "mean_states_per_eV_per_atom_in_ranges_from_the_fermi_level": {"−1.5 to 0 eV": 0.4, "−0.3 to 0 eV": 0.19, "0 to 0.3 eV": 0.35, "0 to 1.5 eV": 0.25}, "shares_at_the_fermi_level_percent": {"Ta 5d": 44, "Cr 3d": 29, "Se 4p": 20, "the rest": 7}, "states_at_the_fermi_level_per_eV_per_atom_of_its_element": {"Cr 3d": 0.83, "Ta 5d": 0.43, "Se 4p": 0.094}}, "structure": {"cell": {"a": 6.006, "c": 12.948}, "sites": [["Cr", "2c", "1/3", "2/3", 0.25], ["Ta", "2a", 0, 0, 0], ["Ta", "4f", "1/3", "2/3", 0.5007], ["Se", "12i", 0.0037, 0.3331, 0.8713]], "relaxed_in": "r²SCAN", "starting_structure": "a calculated one from the Materials Project"}, "ground_state": {"method": "r²SCAN", "program": "our DFT code", "energy_above_hull_meV_per_atom": 0, "magnetic_order": "ferromagnetic"}, "notes_on_the_results": {"notes": ["Part of Ta 5d lies far down, among the s bands, which pull its lower mark down to −8.9 eV, so that isn't given as a value.", "Within 1.5 eV of the Fermi level the density of states, per eV and atom and averaged over about 0.1 eV, is highest (0.64) at −0.90 eV. It stays above half of that from −1.33 to −0.38 eV. Within 1.5 eV of the Fermi level it is lowest (0.008) at +0.80 eV."]}, "run_times": {"this_property": ["Our DFT code, r²SCAN single point with density of states (20 atoms, 147 k-points, 845-point k-mesh for the density of states, spin-polarised): 4.4 min on 16 vCPUs (AMD EPYC)."]}}